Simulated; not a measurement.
{"formula": "Ca2InSi", "space_group": "Amm2", "property": "Bader charges", "method": {"name": "r²SCAN, with Bader's analysis of the density", "program": "our DFT code", "known_error": "In our tests on over 100 crystals, our DFT code's and VASP's mean charges of an element differed by 0.01 e in the median, and by about 0.3 e at most, in perchlorates, where our DFT code's match a calculation with all the electrons."}, "notes": ["A Bader charge is not an oxidation state: in a salt it's usually smaller, and in an alloy it also counts how the atoms share the space.", "Our own script averages the atoms' charges, and gives any maximum of the density on a bond between two like atoms of a non-metal or metalloid to those atoms.", "Electrons between the atoms, as in an electride, count as an atom's unless the density has a maximum there."], "structure": {"cell": {"a": 4.282, "b": 4.54, "c": 11.304}, "sites": [["Ca", "2a", 0, 0, 0], ["Ca", "2b", 0.5, 0, 0.2812], ["In", "2a", 0, 0, 0.7078], ["Si", "2b", 0.5, 0, 0.5617]], "relaxed_in": "r²SCAN", "starting_structure": "a calculated one from the Open Quantum Materials Database"}, "values": {"mean_charges_e": {"Ca": 1.37, "In": -1.13, "Si": -1.61}, "mean_basin_volumes_Å3": {"Ca": 15.9, "In": 39.4, "Si": 38.7}}, "ground_state": {"method": "r²SCAN", "program": "our DFT code", "energy_above_hull_meV_per_atom": 43, "magnetic_order": "none"}, "run_times": {"this_property": ["Our DFT code, r²SCAN single point with Bader charges (4 atoms, 1,944 k-points): 44 s on 4 vCPUs (Intel Xeon)."]}}